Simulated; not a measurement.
{"material": "amorphous SiO₂/largely crystalline HfO₂ with an oxide layer of 75% Sr and 25% Al", "family": "dipole layers between amorphous silica and largely crystalline hafnia", "design": {"dopant": "Al", "codopant": "Sr", "share": 75}, "added_cations_1e14_per_cm2": {"Al": 1.81, "Sr": 5.44}, "method": "Learned potentials made this structure. NEP89 quenched the two films, and PET-MAD relaxed them, and then, with every mass set to 25 u, melted the middle of the stack at 5000 K, held it at 3200 K for 4.5 ps, cooled it to 1400 K in 9 ps and then to 100 K, and relaxed it. r²SCAN at 500 eV (PAW, Γ point, dipole correction) then relaxed it for up to 12 steps, towards 0.12 eV/Å. Atoms tagged 0 stayed where the potentials put them, and those tagged 2 moved as one body. The undoped stacks' and crystalline oxides' values were calculated beforehand in the DFT code, with the same PAW files. A threshold shift is the vacuum step of a blank, which is the same stack with a layer of HfO₂, less this stack's.", "check_against_measurements": "This method missed its check: for six elements, differences between mean shifts were 0.32 V off, where 0.25 was allowed and predicting no change gives 0.44. That supports a large change's direction, and not its size. The other quantities are unchecked. Measured with Al alone, in other stacks: +40 mV for each 10¹⁴/cm² (Suarez-Segovia et al., IEEE Electron Device Letters), and +0.12 V for 0.56 nm of its oxide (Zheng et al., IEEE Transactions on Electron Devices, 2022). Measured with Sr alone, in other stacks: the most negative of five caps of unknown dose (Kirsch et al., Applied Physics Letters, 2008), whose shifts were 0.25 to 0.6 V in size (Sivasubramani et al., VLSI Symposium 2007).", "limits": "There is no silicon channel, gate metal or fixed charge, and the layer was put at the interface by hand. The potentials have no explicit long-range electrostatics. PET-MAD's energies favour large dipoles more than r²SCAN's do, so it probably exaggerates differences between layers. The slab's free faces can set its gap. The melt's height is fixed by an assumed volume for each oxide, which the added thickness mostly repeats.", "note": "This is one small glass. Its step scatters from glass to glass by 0.6 to 1.2 V, depending on the layer, so only the mean of many is a prediction. A state's shares are as the DFT code divides it among the atoms, and another division would give other shares.", "zero_of_the_shifts": "The blank only adds HfO₂ to HfO₂, which should shift nothing, yet its vacuum step lies 0.26 ± 0.05 V from that of the stack with no layer, for an unknown cause. So the zero of these shifts is unsure by about that much, and those from the blank were mostly more negative than the measured ones.", "threshold_shift_of_all_cells_V": {"mean": -0.864, "standard_error": 0.083, "cells": 128, "mean_from_the_stack_with_no_layer": -0.599}, "r2SCAN": {"vacuum_step_hafnia_less_silica_eV": 0.422, "slab_gap_eV": 3.456, "highest_filled_state_shares": {"O": 0.95, "Si": 0.0, "Hf": 0.03, "Al": 0.01, "Sr": 0.01}, "lowest_empty_state_shares": {"O": 0.69, "Si": 0.23, "Hf": 0.0, "Al": 0.0, "Sr": 0.07}, "threshold_shift_V": -1.922, "largest_force_left_eV_per_angstrom": 0.076, "dopants": {"Al": {"effective_coordination_number": 4.21, "oxygen_bond_angstrom": 1.795, "share_of_its_oxygens_on_Si": 0.25, "share_of_its_oxygens_on_Hf": 0.62}, "Sr": {"effective_coordination_number": 4.92, "oxygen_bond_angstrom": 2.48, "share_of_its_oxygens_on_Si": 0.48, "share_of_its_oxygens_on_Hf": 0.57}}, "Si_O_Si_bridges": 43, "oxygens_on_one_Si": 10, "O_O_bonds": 0}, "structure_from_the_learned_potentials": {"cell_angstrom": [10.5, 10.5, 29.0], "elements": "O Si O O O O Si O O O Si O O O Si O O Si O Si O Si O O O Si O Si Si O Si Si O O O O Si O O O O O Si O O O O O Si Si Si Si O O O O O O O O Si O O Si Si Si O O Si O Si O O Hf O Hf Hf Hf Hf O Hf O Hf Hf O O Hf O Hf O Hf O Hf O O Hf O O O Hf O Hf O O O O O O O O O O Hf O O O O O O O O O O O Hf Hf Hf O Hf O O Hf O O O O Hf O Hf O Hf O O O O Al Sr O O O Sr O Al Sr Sr O Sr Sr O O O", "tags": "01010000100110100100010101110100001000111101111011010101101111101001001111221122122112121211222211111221222112212122211112221221111212111222212111111111111111111", "positions_angstrom": [[2.121, 7.28, 5.221], [7.208, 8.543, 9.725], [10.264, 1.556, 7.956], [5.69, 0.012, 13.513], [2.691, 8.242, 7.71], [8.355, 8.876, 6.775], [4.831, 10.38, 6.105], [0.05, 10.174, 5.995], [10.212, 0.855, 11.288], [6.27, 8.581, 8.343], [0.687, 0.964, 6.732], [3.28, 9.472, 14.225], [1.496, 2.472, 9.755], [10.127, 7.461, 5.592], [3.174, 8.261, 13.152], [0.096, 8.623, 8.008], [5.405, 4.219, 6.371], [4.805, 4.925, 10.048], [1.073, 3.748, 7.561], [0.381, 2.865, 8.715], [3.674, 9.359, 5.526], [0.596, 1.894, 12.252], [3.021, 3.514, 5.698], [6.09, 8.156, 10.857], [0.8, 4.905, 5.237], [6.709, 3.647, 12.15], [6.152, 4.21, 13.524], [6.936, 0.964, 13.218], [0.868, 6.426, 5.805], [8.29, 3.972, 11.883], [1.425, 3.586, 5.985], [3.498, 0.993, 8.327], [4.831, 1.484, 5.63], [4.603, 10.494, 7.697], [8.467, 7.446, 9.717], [6.742, 6.724, 6.614], [9.913, 8.779, 6.546], [4.023, 2.496, 7.929], [3.548, 1.027, 9.938], [4.13, 5.48, 16.329], [0.267, 3.512, 11.947], [9.85, 8.687, 11.528], [6.857, 8.356, 6.857], [6.092, 4.38, 10.816], [4.66, 7.409, 13.03], [3.671, 3.757, 10.372], [4.174, 6.27, 10.702], [1.055, 6.288, 7.423], [2.686, 4.72, 16.323], [4.657, 7.647, 11.387], [1.317, 7.613, 8.313], [9.904, 7.366, 10.552], [0.813, 2.128, 5.582], [0.907, 7.299, 9.861], [2.126, 0.716, 7.475], [8.23, 10.492, 12.746], [6.566, 2.021, 12.014], [6.137, 9.443, 5.861], [9.765, 3.76, 9.544], [3.356, 8.654, 11.534], [9.077, 10.15, 11.405], [2.271, 1.952, 12.045], [2.681, 3.667, 15.121], [5.452, 5.758, 6.984], [9.615, 4.292, 11.074], [3.242, 7.932, 6.193], [4.287, 6.706, 6.377], [7.989, 9.927, 10.178], [4.372, 2.923, 6.386], [5.309, 5.519, 8.591], [2.866, 2.362, 10.579], [0.361, 1.623, 13.778], [6.175, 1.642, 18.012], [7.934, 5.853, 18.179], [2.599, 3.332, 21.758], [4.349, 4.747, 22.244], [4.424, 5.774, 18.469], [9.536, 3.043, 19.546], [4.349, 9.994, 22.257], [6.103, 5.859, 21.964], [6.042, 8.31, 19.759], [9.598, 3.329, 21.762], [0.849, 4.744, 22.244], [2.624, 8.306, 19.716], [6.176, 4.422, 17.995], [2.599, 0.607, 21.961], [9.65, 8.262, 19.702], [4.348, 8.62, 23.729], [0.822, 0.382, 18.3], [7.845, 3.371, 23.717], [4.343, 0.454, 18.294], [4.348, 7.156, 20.022], [9.6, 2.078, 23.346], [2.598, 8.581, 21.774], [4.346, 3.375, 23.715], [0.85, 9.992, 22.257], [7.757, 9.817, 16.568], [7.856, 7.196, 19.719], [2.589, 1.594, 17.982], [0.798, 5.728, 18.443], [4.498, 0.627, 16.134], [7.851, 4.744, 22.247], [0.849, 6.179, 23.775], [7.764, 9.707, 20.121], [4.35, 0.936, 23.774], [6.096, 3.334, 21.76], [6.097, 8.582, 21.774], [0.915, 4.456, 20.038], [7.827, 4.472, 20.061], [0.85, 0.934, 23.776], [0.852, 3.373, 23.715], [9.643, 9.661, 18.355], [2.599, 7.326, 23.353], [4.334, 4.454, 20.022], [7.855, 6.178, 23.778], [9.599, 0.601, 21.966], [6.101, 0.607, 21.964], [0.877, 7.152, 19.959], [9.506, 1.606, 17.891], [4.366, 1.943, 19.756], [0.958, 9.706, 20.107], [9.6, 5.857, 21.96], [9.597, 8.578, 21.773], [4.349, 6.18, 23.773], [6.18, 3.078, 19.588], [7.848, 9.992, 22.259], [6.1, 2.082, 23.344], [9.767, 6.957, 18.065], [2.58, 2.957, 19.594], [7.865, 1.927, 19.857], [7.64, 6.827, 16.399], [2.6, 2.083, 23.343], [4.348, 9.738, 20.126], [2.598, 5.859, 21.959], [2.623, 6.834, 18.189], [2.711, 9.54, 18.12], [7.867, 0.34, 18.381], [7.85, 0.933, 23.779], [9.601, 7.325, 23.353], [0.849, 8.62, 23.729], [6.101, 7.328, 23.355], [2.591, 4.25, 17.927], [7.844, 8.619, 23.731], [5.97, 9.53, 18.168], [7.426, 1.74, 14.526], [4.909, 9.906, 14.933], [2.016, 8.203, 16.14], [9.911, 5.899, 11.321], [9.563, 4.462, 18.088], [5.416, 8.418, 15.626], [9.334, 0.448, 15.263], [2.006, 7.299, 13.632], [6.719, 8.39, 16.788], [5.79, 2.81, 15.857], [1.149, 5.114, 13.728], [1.337, 5.65, 16.2], [5.914, 6.236, 14.768], [2.356, 1.288, 15.119], [0.901, 10.392, 16.337], [5.954, 7.032, 18.096], [0.8, 1.95, 19.752]]}, "structure_after_r2SCAN": {"cell_angstrom": [10.5, 10.5, 29.0], "elements": "O Si O O O O Si O O O Si O O O Si O O Si O Si O Si O O O Si O Si Si O Si Si O O O O Si O O O O O Si O O O O O Si Si Si Si O O O O O O O O Si O O Si Si Si O O Si O Si O O Hf O Hf Hf Hf Hf O Hf O Hf Hf O O Hf O Hf O Hf O Hf O O Hf O O O Hf O Hf O O O O O O O O O O Hf O O O O O O O O O O O Hf Hf Hf O Hf O O Hf O O O O Hf O Hf O Hf O O O O Al Sr O O O Sr O Al Sr Sr O Sr Sr O O O", "tags": "01010000100110100100010101110100001000111101111011010101101111101001001111221122122112121211222211111221222112212122211112221221111212111222212111111111111111111", "positions_angstrom": [[2.121, 7.28, 5.221], [7.247, 8.546, 9.722], [10.264, 1.556, 7.956], [5.792, 0.005, 13.56], [2.691, 8.242, 7.71], [8.355, 8.876, 6.775], [4.831, 10.38, 6.105], [0.05, 10.174, 5.995], [10.263, 0.844, 11.31], [6.27, 8.581, 8.343], [0.687, 0.964, 6.732], [3.458, 9.314, 14.327], [1.522, 2.47, 9.724], [10.127, 7.461, 5.592], [3.314, 8.126, 13.238], [0.096, 8.623, 8.008], [5.405, 4.219, 6.371], [4.859, 4.873, 10.049], [1.073, 3.748, 7.561], [0.381, 2.865, 8.715], [3.674, 9.359, 5.526], [0.645, 1.882, 12.275], [3.021, 3.514, 5.698], [6.164, 8.131, 10.866], [0.8, 4.905, 5.237], [6.754, 3.558, 12.11], [6.136, 4.109, 13.458], [7.061, 0.922, 13.245], [0.868, 6.426, 5.805], [8.323, 3.98, 11.902], [1.425, 3.586, 5.985], [3.498, 0.993, 8.327], [4.831, 1.484, 5.63], [4.603, 10.494, 7.697], [8.505, 7.448, 9.678], [6.742, 6.724, 6.614], [9.913, 8.779, 6.546], [4.023, 2.496, 7.929], [3.556, 1.013, 9.93], [4.391, 5.286, 16.33], [0.3, 3.494, 11.954], [9.9, 8.667, 11.506], [6.857, 8.356, 6.857], [6.15, 4.238, 10.735], [4.808, 7.302, 13.074], [3.686, 3.746, 10.355], [4.29, 6.211, 10.751], [1.055, 6.288, 7.423], [2.926, 4.573, 16.35], [4.764, 7.583, 11.444], [1.317, 7.613, 8.313], [9.929, 7.35, 10.538], [0.813, 2.128, 5.582], [0.938, 7.292, 9.852], [2.126, 0.716, 7.475], [8.317, 10.417, 12.772], [6.71, 1.93, 11.99], [6.137, 9.443, 5.861], [9.774, 3.742, 9.553], [3.458, 8.569, 11.627], [9.134, 10.129, 11.412], [2.307, 1.946, 12.028], [2.852, 3.524, 15.149], [5.452, 5.758, 6.984], [9.646, 4.279, 11.09], [3.242, 7.932, 6.193], [4.287, 6.706, 6.377], [8.04, 9.924, 10.174], [4.372, 2.923, 6.386], [5.309, 5.519, 8.591], [2.881, 2.357, 10.566], [0.486, 1.629, 13.813], [6.434, 1.485, 18.036], [8.217, 5.689, 18.177], [2.879, 3.131, 21.774], [4.629, 4.545, 22.26], [4.706, 5.611, 18.486], [9.799, 2.874, 19.568], [4.628, 9.792, 22.274], [6.383, 5.657, 21.98], [6.316, 8.135, 19.77], [9.878, 3.127, 21.778], [1.128, 4.542, 22.26], [2.899, 8.126, 19.73], [6.444, 4.268, 18.007], [2.878, 0.405, 21.978], [9.926, 8.088, 19.72], [4.628, 8.418, 23.746], [1.092, 0.23, 18.345], [8.125, 3.17, 23.733], [4.602, 0.289, 18.334], [4.633, 6.968, 20.031], [9.88, 1.876, 23.362], [2.878, 8.379, 21.79], [4.625, 3.173, 23.731], [1.13, 9.791, 22.274], [8.046, 9.668, 16.572], [8.126, 7.013, 19.708], [2.857, 1.444, 18.02], [1.071, 5.558, 18.482], [4.707, 0.489, 16.176], [8.131, 4.543, 22.264], [1.128, 5.977, 23.791], [8.034, 9.511, 20.137], [4.629, 0.734, 23.791], [6.376, 3.133, 21.776], [6.376, 8.38, 21.791], [1.187, 4.267, 20.053], [8.105, 4.283, 20.06], [1.129, 0.733, 23.792], [1.132, 3.171, 23.731], [9.913, 9.51, 18.39], [2.879, 7.124, 23.37], [4.603, 4.271, 20.022], [8.134, 5.977, 23.794], [9.878, 0.4, 21.983], [6.381, 0.405, 21.98], [1.151, 6.967, 19.98], [9.758, 1.461, 17.904], [4.636, 1.76, 19.79], [1.236, 9.518, 20.118], [9.88, 5.655, 21.976], [9.877, 8.376, 21.789], [4.629, 5.978, 23.79], [6.45, 2.907, 19.612], [8.127, 9.79, 22.276], [6.379, 1.881, 23.361], [10.054, 6.804, 18.065], [2.848, 2.788, 19.626], [8.135, 1.737, 19.883], [7.914, 6.655, 16.385], [2.88, 1.881, 23.36], [4.619, 9.547, 20.122], [2.878, 5.657, 21.975], [2.9, 6.674, 18.2], [2.95, 9.381, 18.124], [8.126, 0.165, 18.428], [8.129, 0.732, 23.796], [9.88, 7.123, 23.37], [1.129, 8.418, 23.746], [6.381, 7.126, 23.371], [2.843, 4.089, 17.939], [8.124, 8.417, 23.747], [6.259, 9.376, 18.178], [7.575, 1.736, 14.519], [5.112, 9.777, 14.98], [2.082, 8.075, 16.198], [9.926, 5.887, 11.283], [9.838, 4.299, 18.093], [5.726, 8.299, 15.593], [9.516, 0.552, 15.41], [2.143, 7.158, 13.694], [7.001, 8.245, 16.787], [5.936, 2.696, 15.936], [1.26, 4.958, 13.865], [1.583, 5.513, 16.242], [6.132, 6.1, 14.777], [2.563, 1.15, 15.116], [1.108, 10.304, 16.342], [6.219, 6.891, 18.075], [1.059, 1.77, 19.779]]}, "run_times": ["melt and quench of 2 cells with the learned potential PET-MAD, 64 runs (161 atoms): 2,512 to 5,317 s each on 4 vCPUs (AMD EPYC, Intel Xeon).", "r²SCAN relaxation, 128 runs (161 atoms): 124 to 1,238 s each on 16 vCPUs (AMD EPYC, Intel Xeon).", "HSE06 single point, 4 runs (161 atoms): 548 to 778 s each on 16 vCPUs (AMD EPYC, Intel Xeon)."]}